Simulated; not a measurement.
{"formula": "Co2FeCl6", "space_group": "Ibam", "property": "orbital make-up of the electronic states", "method": {"name": "r²SCAN+U+rVV10 (U = 2.3 eV on Co and 2.5 eV on Fe), with Löwdin's projections of the states", "program": "our DFT code", "known_error": "In our tests on eleven compounds of Cr to Ni, VASP's U, which acts on other orbitals than our DFT code's, gave the d states 1 to 9 points more of the valence edge, in one made the lowest empty state another band's, and moved the d states' centre up by up to 0.4 eV and the anion's p down by up to 0.6 in the five where those were compared, while another choice of orbitals often changes a share by 10 to 60% of itself."}, "notes": ["Our DFT code projects the states on free atoms' orbitals, made orthogonal by Löwdin's method, and our own script averages over energy, so counts and shares are approximate.", "A shell's centre is the mean energy of the middle 80% of its filled states, over all its element's atoms, and its marks are the means around their 10% and 90% points. Its count includes its share of the bonds, so a formally empty shell has one too.", "Energies are from the valence-band top, and states are counted down to −12 eV, or −17 for Cl 3p. A shell may have gaps between its marks, so its centre is a mean and needn't be a level. Weight in a distant band can pull a mark far out, and the centre too.", "The U lowers the filled states of the shell that it acts on and raises the empty ones, so these figures depend on its size.", "The shares of the highest filled and the lowest empty state are means over any states that are degenerate with them. Those within 0.3 eV can differ, since a flatter band nearby can outweigh that state.", "The rest of the states lies in shells that aren't named, such as most elements' outer s, or in no orbital, as between the atoms. Most metals' empty p shells aren't projected on, so their neighbours' counts and shares take in part of that weight.", "The remaining notes are on the crystal's structure and ground state.", "In our tests on five chlorides and bromides, the gap in r²SCAN with a U was up to 1.5 eV too narrow.", "r²SCAN+U+rVV10 can choose the wrong magnetic order, or give one to a crystal that really has none."], "caution": "The crystal's structure or ground state is in some doubt; see the notes after the results.", "values": {"filled_shells": {"Co 3d": {"electrons_per_atom": 7.2, "centre_eV": -3.66, "lower_mark_eV": -5.5, "upper_mark_eV": -1.2}, "Fe 3d": {"electrons_per_atom": 6.2, "centre_eV": -3.59, "lower_mark_eV": -5.3, "upper_mark_eV": -0.5}, "Cl 3p": {"electrons_per_atom": 5.6, "centre_eV": -2.78, "lower_mark_eV": -4.9, "upper_mark_eV": -1.3}}, "shares_within_0.3_eV_of_the_valence_band_top_percent": {"Fe 3d": 79, "Cl 3p": 17, "Co 3d": 2, "the rest": 2}, "shares_within_0.3_eV_of_the_conduction_band_bottom_percent": {"Co 3d": 85, "Cl 3p": 9, "Fe 3d": 1, "the rest": 5}, "shares_of_the_highest_filled_state_percent": {"Fe 3d": 73, "Cl 3p": 23, "Co 3d": 2, "the rest": 2}, "shares_of_the_lowest_empty_state_percent": {"Co 3d": 84, "Cl 3p": 7, "Fe 3d": 2, "the rest": 8}}, "structure": {"cell": {"a": 6.071, "b": 12.752, "c": 11.881}, "sites": [["Co", "8j", 0.1183, 0.1787, 0], ["Fe", "4a", 0, 0, 0.25], ["Cl", "8j", 0.2455, 0.348, 0], ["Cl", "16k", 0.2473, 0.3906, 0.3384]], "relaxed_in": "r²SCAN+U+rVV10 (U = 2.3 eV on Co and 2.5 eV on Fe)", "starting_structure": "a calculated one from the Alexandria database"}, "ground_state": {"method": "r²SCAN+U+rVV10", "program": "our DFT code", "energy_above_hull_meV_per_atom": 93, "magnetic_order": "antiferromagnetic"}, "notes_on_the_results": {"notes": ["The remaining notes are on the crystal's structure and ground state.", "The crystal's relaxation moved far from the starting structure.", "The crystal's relaxation began in space group C2/c with 18 atoms in the primitive cell, and ended within 0.03 Å of the higher symmetry of space group Ibam.", "The electrons with a U may settle in several states, and this is the lowest that a search found in this cell."]}, "run_times": {"this_property": ["Our DFT code, r²SCAN+U+rVV10 single point with density of states (36 atoms, 36 k-points, 225-point k-mesh for the density of states, spin-polarised): 3.0 min on 16 vCPUs (AMD EPYC)."]}}